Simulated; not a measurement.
{"fragment": "Br", "formula": "Br", "face": "Mo(111)", "about": "Part of a network of reactions for the thermal atomic layer deposition of Mo on itself. The slab was cut from the crystal at rev-vdW-DF2's lattice (a = 3.149 Å), and is 9.7 Å thick, with its lowest 50% of atoms held. In rev-vdW-DF2 its surface energy is 8% above that of the lowest face that was tried, (110). In rev-vdW-DF2's tests of this slab with Cl, CO and an adatom, a finer k-mesh than the energies' moved an energy of adsorption by up to 0.03 eV (1.5%), a wider cell (where the site was the same) by 0.010 eV (0.6%), and more held layers by 0.06 eV (3.7%), where the percentages are of those energies' mean size.", "method": "Plane-wave PAW DFT. rev-vdW-DF2 made the structures and vibrations, from starts that learned potentials proposed, and r²SCAN+rVV10, optB88-vdW and RPBE are single points on those structures. optB88-vdW is close kin to rev-vdW-DF2, so their agreement shows little, and RPBE has no dispersion, so it binds large fragments too weakly. A star marks what is adsorbed. Each fragment is alone in its cell on a clean face, where a film that grows is crowded and rough. Energies are electronic, with no zero-point energy unless they say so. The slab is Mo84, with its lowest 42 atoms held, in a cell of 1.20 nm² by 25 Å, with a dipole correction. Its k-mesh is 2×2 shifted for structures and 3×3 shifted for energies, which are extrapolated from a Gaussian smearing of 0.2 eV. Each energy had a search for lower electronic states. rev-vdW-DF2's also tested for a magnet, and the other methods have spin only where it found one. Free molecules and solids were relaxed in rev-vdW-DF2 too, in cells and meshes of their own, and each method has one cutoff for them and the slab. Atoms count as bonded within 1.22 times the sum of their covalent radii plus 0.1 Å, and hollows of different stacking aren't told apart. Wavenumbers are with the slab held still, so by the reduced mass the stretch of a bond to one of its atoms is too low, by up to about half where that atom is much the lighter.", "search": "The learned potential PET-MAD relaxed 32 starts, which were made by docking it at random sites. Another learned potential relaxed 48 more starts. DFT relaxed 2 of the proposed structures.", "known_errors": ["Against 9 binding energies of H, O and small molecules on Ru, Rh and Ir, derived from measurements, the mean absolute error was 0.33 eV (29% of the mean size) in rev-vdW-DF2, 0.49 (43%) in r²SCAN+rVV10, 0.33 (29%) in optB88-vdW and 0.29 (25%) in RPBE. In rev-vdW-DF2, all of them were too strong. RPBE's error is mostly that of NH₃ and two alkanes, which it binds too weakly or not at all. In rev-vdW-DF2, 7 differences between them of over 0.2 eV (0.61 on average) were 25% off, and 100% had the right sign. So rev-vdW-DF2 missed our pass mark (0.2 eV and 25%, with differences under 50% off and 85% right in sign). Trends between faces are barely tested. No measured case had a halogen, a precursor or a large ligand, or was on Mo or a compound.", "A random 75 early fragments were searched again, about three times as hard and from another seed. In rev-vdW-DF2 that found a state over 0.1 eV lower (3% of a mean formation energy) in 6 of them, by at most 0.8 eV. The larger ones among them had had about 50 to 65 starts on PET-MAD, where later ones have 112."], "adsorption_energy_eV": {"reaction": "Br(g) → Br*", "unpaired_electrons_in_the_gas": 1, "rev-vdW-DF2": -4.07, "r²SCAN+rVV10": -4.31, "optB88-vdW": -4.06, "RPBE": -3.54, "range": "0.77 eV, 19% of their mean size (0.25 eV without RPBE)", "signs": "agree"}, "formation_energy_eV": {"reaction": "HBr(g) → Br* + 0.5 H2(g)", "rev-vdW-DF2": -2.39, "r²SCAN+rVV10": -2.62, "optB88-vdW": -2.44, "RPBE": -1.95, "range": "0.67 eV, 29% of their mean size (0.23 eV without RPBE)", "signs": "agree"}, "desorption": {"about": "Whole, by detailed balance with an ideal gas, assuming that every collision sticks with no barrier, on 15 sites a nm². It may react sooner. The adsorbate's atoms vibrate harmonically on a rigid slab, with imaginary modes and those under 50 cm⁻¹ raised to that, which understates the entropy of what is loosely bound.", "°C": [200, 300, 400], "rev-vdW-DF2_zero_point_change_on_adsorbing_eV": 0.02, "free_energy_of_adsorption_at_10_Pa_eV": {"rev-vdW-DF2": [-3.1, -2.9, -2.71], "r²SCAN+rVV10": [-3.34, -3.14, -2.94], "optB88-vdW": [-3.1, -2.9, -2.7], "RPBE": [-2.58, -2.38, -2.18]}, "log10_rate_constant_per_s": {"rev-vdW-DF2": [-29.1, -21.6, -16.4], "r²SCAN+rVV10": [-31.6, -23.7, -18.1], "optB88-vdW": [-29.0, -21.6, -16.3], "RPBE": [-23.5, -17.0, -12.4], "range": [8.1, 6.7, 5.7], "range_without_RPBE": [2.6, 2.1, 1.8]}}, "in_rev-vdW-DF2": {"bonded": "Br to 3 Mo", "bonds_to_the_slab_Å": {"Br1–Mo(s)": [2.63, 2.89, 2.89]}, "bader_charge_e": -0.55, "work_function_eV": {"clean": 4.27, "with_it": 4.3}, "d_band_centre_of_the_bonded_atoms_when_clean_eV": -0.13, "largest_move_of_a_slab_atom_Å": 0.09, "wavenumbers_cm-1": "45 47 153", "poses_and_their_eV_above_it_on_the_structures_mesh": [["Br to 3 Mo", 0.0], ["Br to 1 Mo", 0.47]], "structure_Å": "Br1 0.00 0.00 1.82; Mo(s) -0.70 0.13 -0.71; Mo(s) 1.02 2.04 0.05; Mo(s) 0.19 -2.28 0.06"}, "run_times": ["a search for a fragment's poses with the learned potential PET-MAD (85 atoms): 45 s on 16 vCPUs (Intel Xeon).", "relaxations with a learned potential, and not DFT (85 atoms): 3 s on one shared H100.", "rev-vdW-DF2 relaxation of a slab, 3 runs (84 to 85 atoms): 71 to 327 s each on 16 vCPUs (Intel Xeon).", "rev-vdW-DF2 single point on a slab, with a search for lower electronic states, 3 runs (84 to 85 atoms): 55 to 1,286 s each on 16 vCPUs (AMD EPYC, Intel Xeon).", "r²SCAN+rVV10 single point on a slab, with a search for lower electronic states, 2 runs (84 to 85 atoms): 183 to 204 s each on 16 vCPUs (AMD EPYC).", "optB88-vdW single point on a slab, with a search for lower electronic states, 2 runs (84 to 85 atoms): 81 to 157 s each on 16 vCPUs (AMD EPYC, Intel Xeon).", "RPBE single point on a slab, with a search for lower electronic states, 2 runs (84 to 85 atoms): 88 to 168 s each on 16 vCPUs (AMD EPYC, Intel Xeon).", "rev-vdW-DF2 force constants of an adsorbate by finite differences in the DFT code (85 atoms): 94 s on 16 vCPUs (AMD EPYC)."]}